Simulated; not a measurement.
{"formula": "Sr4P2O", "space_group": "I4/mmm", "property": "electronic permittivity and Born charges", "method": {"name": "HSE06 perturbation theory, with the ions held, on the structure from r²SCAN+rVV10", "program": "dft", "known_error": "In our tests of HSE06 on 19 crystals without moments, the electronic permittivity was typically 2% from the measured one, and at worst 35% too low."}, "notes": ["The indices and the reflectance, at normal incidence, hold well below the gap and above the vibrations, and the polarisability is by Clausius and Mossotti's relation. A single permittivity is a mean over directions, and the single index and the reflectance follow from the mean electronic permittivity. The principal indices are listed lowest first, and the birefringence is their spread.", "Tensors have x along a and y in the plane of a and b, and a Born tensor is that of the atom at its site's listed position, with a row for each direction of the field. An element's sites are numbered in the structure's order.", "The structure's stability wasn't tested in HSE06.", "The remaining notes are on the crystal's structure and ground state.", "The gap in r²SCAN+rVV10 is typically 20 to 30% too narrow, by our tests."], "values": {"electronic_permittivity": 6.16, "refractive_index": 2.48, "principal_refractive_indices": [2.427, 2.508, 2.508], "birefringence": 0.081, "reflectance_below_the_gap": 0.181, "electronic_polarisability_Å3_per_formula_unit": 27.5, "electronic_permittivity_tensor": [[6.29, 0, 0], [0, 6.29, 0], [0, 0, 5.89]], "born_charges_e": [{"site": "Sr1", "mean": 2.35, "tensor": [[2.68, 0, 0], [0, 2.21, 0], [0, 0, 2.16]]}, {"site": "Sr2", "mean": 2.35, "tensor": [[2.37, 0, 0], [0, 2.37, 0], [0, 0, 2.32]]}, {"site": "P", "mean": -3.2, "tensor": [[-3.22, 0, 0], [0, -3.22, 0], [0, 0, -3.17]]}, {"site": "O", "mean": -3.0, "tensor": [[-3.18, 0, 0], [0, -3.18, 0], [0, 0, -2.62]]}]}, "structure": {"cell": {"a": 4.785, "c": 15.935}, "sites": [["Sr", "4c", 0, 0.5, 0], ["Sr", "4e", 0, 0, 0.1748], ["P", "4e", 0, 0, 0.3648], ["O", "2a", 0, 0, 0]], "relaxed_in": "r²SCAN+rVV10", "starting_structure": "a calculated one from the Materials Project"}, "ground_state": {"method": "r²SCAN+rVV10", "program": "dft", "energy_above_hull_meV_per_atom": 0, "magnetic_order": "none"}, "notes_on_the_results": {"notes": ["The field's k-mesh was a little too coarse. So the response is corrected by two thirds of the change that r²SCAN shows from that mesh to a converged one, since HSE06's electronic permittivity changed by about that share in our tests. Uncorrected, its mean is 6.12."]}, "run_times": {"this_property": ["HSE06 single point (7 atoms, 32 k-points): 13 s on 16 vCPUs (AMD EPYC).", "HSE06 DFPT permittivity and Born charges with their ground state, 2 runs (7 atoms): 1.9 min (32 k-points) and 11 min (147 k-points) on 16 vCPUs (AMD EPYC).", "r²SCAN DFPT permittivity and Born charges with their ground state (7 atoms, 147 k-points): 18 s on 16 vCPUs (AMD EPYC).", "r²SCAN DFPT permittivity and Born charges with their ground state (7 atoms, 100 k-points, 240-point k-mesh for the field's response in a reduced basis): 2.2 min on 4 vCPUs (AMD EPYC).", "Together these used 3.8 vCPU-hours."]}}